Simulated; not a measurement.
{"formula": "Ti3RuIr2", "space_group": "P4/mmm", "property": "orbital make-up of the electronic states", "method": {"name": "r²SCAN, with Löwdin's projections of the states", "program": "our DFT code", "known_error": "In our tests on 61 crystals, our DFT code and VASP agreed within 0.05 eV on a centre and 1 point on a share nine times in ten, but another choice of orbitals often changes a share by 10 to 60% of itself, and typically moves a centre by 0.1 eV, or by 0.3 for an early metal's d and 0.7 for a metal's p."}, "notes": ["Our DFT code projects the states on free atoms' orbitals, made orthogonal by Löwdin's method, and our own script averages over energy, so counts and shares are approximate.", "A shell's centre is the mean energy of the middle 80% of its filled states, over all its element's atoms, and its marks are the means around their 10% and 90% points. Its count includes its share of the bonds, so a formally empty shell has one too.", "Energies are from the Fermi level, and states are counted down to −12 eV, or −17 for Ti 3d. A shell may have gaps between its marks, so its centre is a mean and needn't be a level. Weight in a distant band can pull a mark far out, and the centre too.", "Densities of states are of both spins, and are converged to about 5%, except beside narrow peaks and in dips. Those at the Fermi level are averaged over about 0.1 eV, so beside a steep edge they take in its tail.", "The rest of the states lies in shells that aren't named, such as most elements' outer s, or in no orbital, as between the atoms. Most metals' empty p shells aren't projected on, so their neighbours' counts and shares take in part of that weight.", "These states are calculated without spin–orbit coupling, which would split Ir 5d."], "values": {"filled_shells": {"Ti 3d": {"electrons_per_atom": 2.8, "centre_eV": -2.99, "lower_mark_eV": -5.3, "upper_mark_eV": -0.5}, "Ru 4d": {"electrons_per_atom": 7.4, "centre_eV": -3.26, "lower_mark_eV": -4.9, "upper_mark_eV": -1.7}, "Ir 5d": {"electrons_per_atom": 8.0, "centre_eV": -3.78, "lower_mark_eV": -5.4, "upper_mark_eV": -1.9}}, "states_at_the_fermi_level_per_eV_per_atom": 0.66, "mean_states_per_eV_per_atom_in_ranges_from_the_fermi_level": {"−1.5 to 0 eV": 0.42, "−0.3 to 0 eV": 0.64, "0 to 0.3 eV": 0.79, "0 to 1.5 eV": 1.45}, "shares_at_the_fermi_level_percent": {"Ti 3d": 63, "Ir 5d": 21, "Ru 4d": 5, "the rest": 11}, "states_at_the_fermi_level_per_eV_per_atom_of_its_element": {"Ti 3d": 0.83, "Ru 4d": 0.21, "Ir 5d": 0.42}}, "structure": {"cell": {"a": 2.99, "c": 9.895}, "sites": [["Ti", "1a", 0, 0, 0], ["Ti", "2g", 0, 0, 0.3421], ["Ru", "1d", 0.5, 0.5, 0.5], ["Ir", "2h", 0.5, 0.5, 0.1772]], "relaxed_in": "r²SCAN", "starting_structure": "a calculated one from the Alexandria database"}, "ground_state": {"method": "r²SCAN", "program": "our DFT code", "energy_above_hull_meV_per_atom": 49, "magnetic_order": "none"}, "notes_on_the_results": {"notes": ["Within 1.5 eV of the Fermi level the density of states, per eV and atom and averaged over about 0.1 eV, is highest (2.10) at the upper end of that range. Within 1.5 eV of the Fermi level it is lowest (0.20) at −0.80 eV."]}, "run_times": {"this_property": ["Our DFT code, r²SCAN single point with density of states (6 atoms, 576 k-points, 3,388-point k-mesh for the density of states): 31 s on 4 vCPUs (AMD EPYC)."]}}